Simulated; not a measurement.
{"series": "on amorphous SiO₂ with 4.1 OH per nm²: first MI₄ binds at O–H and loses I as HI; and in this step the grafted group loses I as HI to another O–H", "what_changes": "the central atom M", "about": "These values are gathered from the members' own records, and the series may have further members that aren't given here. A pair of members is compared in the methods that have both. The methods disagree on it if two put it in opposite orders, each by more than any stated margin, and it's otherwise too close to tell if one is within that margin. Signs are counted likewise. A percentage is null where the mean size is within the margin. Agreement between methods doesn't show that they're right.", "quantities": [{"quantity": "the barrier from the lowest earlier minimum on the surface to the saddle, in eV", "methods_and_checks": [{"for": ["Ge", "Si", "Ti"], "about": "Plane-wave PAW DFT on slabs in the DFT code, with no zero-point terms. A learned potential proposed the structures, r²SCAN+rVV10 converged them, and any other method is a single point on those. This sort of step missed our check against measurements. Against 4 measured apparent activation energies, of silanes with silica's OH and of water with Al–CH₃, with zero-point terms added, r²SCAN+rVV10 was off by 0.27 eV on average (31% of their mean size), and too low in 2. On the same structures the error was 0.26 eV (30%) in HSE06-D3(BJ), 0.28 eV (33%) in rev-vdW-DF2, 0.48 eV (56%) in RPBE. Of 5 differences over 0.3 eV between those cases, r²SCAN+rVV10 had the right sign in 3, and was off by 0.45 eV (55%) on average. One reference was measured in supercritical CO₂, and one is our slope through two measured rates. No barrier of a metal precursor, or on a nitride, was checked. As a rough test of energies, one molecule's ligand exchanges in r²SCAN+rVV10 released this share of a whole cycle's measured heat, which includes the film's condensation: 72% for Al₂O₃. RPBE has no dispersion term, so can put a state that dispersion binds, as it does a large adsorbed molecule, far too high. The methods' agreement is therefore also counted without it. A value “on a cluster” is a hybrid's on the slab, corrected to the named method on a cluster that is cut from it, and so isn't independent of that hybrid's."}, {"for": ["Hf"], "about": "Plane-wave PAW DFT on slabs in the DFT code, with no zero-point terms. A learned potential proposed the structures, r²SCAN+rVV10 converged them, and any other method is a single point on those. This sort of step missed our check against measurements. Against 4 measured apparent activation energies, of silanes with silica's OH and of water with Al–CH₃, with zero-point terms added, r²SCAN+rVV10 was off by 0.27 eV on average (31% of their mean size), and too low in 2. On the same structures the error was 0.26 eV (30%) in HSE06-D3(BJ), 0.28 eV (33%) in rev-vdW-DF2, 0.48 eV (56%) in RPBE. Of 5 differences over 0.3 eV between those cases, r²SCAN+rVV10 had the right sign in 3, and was off by 0.45 eV (55%) on average. One reference was measured in supercritical CO₂, and one is our slope through two measured rates. No barrier of a metal precursor, or on a nitride, was checked. As a rough test of energies, one molecule's ligand exchanges in r²SCAN+rVV10 released this share of a whole cycle's measured heat, which includes the film's condensation: 72% for Al₂O₃. RPBE has no dispersion term, so can put a state that dispersion binds, as it does a large adsorbed molecule, far too high. The methods' agreement is therefore also counted without it."}], "members": [{"member": "Ge", "note": "Its first exchange was kept to paired silanols, and so may be at another site than that exchange's own record has. It lies at whichever site of one amorphous patch its own search chose, so a difference from another member can be that of their sites.", "r²SCAN+rVV10": 1.44, "CCSD(T) on a cluster": 1.59, "HSE06-D3(BJ)": 1.58, "rev-vdW-DF2": 1.45, "RPBE": 1.56, "ωB97M-V": 1.53}, {"member": "Hf", "note": "Its first exchange was kept to paired silanols, and so may be at another site than that exchange's own record has. It lies at whichever site of one amorphous patch its own search chose, so a difference from another member can be that of their sites.", "r²SCAN+rVV10": 0.57, "HSE06-D3(BJ)": 0.6, "rev-vdW-DF2": 0.53, "RPBE": 0.88, "ωB97M-V": 0.65}, {"member": "Si", "note": "Its first exchange was kept to paired silanols, and so may be at another site than that exchange's own record has. It lies at whichever site of one amorphous patch its own search chose, so a difference from another member can be that of their sites.", "r²SCAN+rVV10": 1.3, "CCSD(T) on a cluster": 1.41, "HSE06-D3(BJ)": 1.42, "rev-vdW-DF2": 1.3, "RPBE": 1.45, "ωB97M-V": 1.35}, {"member": "Ti", "note": "Its first exchange was kept to paired silanols, and so may be at another site than that exchange's own record has. It lies at whichever site of one amorphous patch its own search chose, so a difference from another member can be that of their sites.", "r²SCAN+rVV10": 0.48, "CCSD(T) on a cluster": 0.6, "HSE06-D3(BJ)": 0.52, "rev-vdW-DF2": 0.45, "RPBE": 0.36, "ωB97M-V": 0.61}], "agreement": {"margin": 0.03, "all methods but CCSD(T) on a cluster and RPBE": {"on_each_member's_sign": {"agree": 4, "disagree": 0}, "on_each_pair's_order": {"agree": 6, "disagree": 0}}, "all methods": {"on_each_member's_sign": {"agree": 4, "disagree": 0}, "on_each_pair's_order": {"agree": 6, "disagree": 0}}, "HSE06-D3(BJ) against r²SCAN+rVV10": {"on_each_member's_sign": {"agree": 4, "disagree": 0}, "on_each_pair's_order": {"agree": 6, "disagree": 0}, "mean_difference": 0.0825, "mean_absolute_difference_as_percent_of_the_mean_size": 8.7, "mean_absolute_difference_in_changes_between_members_as_percent_of_their_mean_size": 11.4}, "rev-vdW-DF2 against r²SCAN+rVV10": {"on_each_member's_sign": {"agree": 4, "disagree": 0}, "on_each_pair's_order": {"agree": 6, "disagree": 0}, "mean_difference": -0.015, "mean_absolute_difference_as_percent_of_the_mean_size": 2.1, "mean_absolute_difference_in_changes_between_members_as_percent_of_their_mean_size": 5.0}, "ωB97M-V against r²SCAN+rVV10": {"on_each_member's_sign": {"agree": 4, "disagree": 0}, "on_each_pair's_order": {"agree": 6, "disagree": 0}, "mean_difference": 0.0875, "mean_absolute_difference_as_percent_of_the_mean_size": 9.2, "mean_absolute_difference_in_changes_between_members_as_percent_of_their_mean_size": 6.9}, "RPBE against r²SCAN+rVV10": {"on_each_member's_sign": {"agree": 4, "disagree": 0}, "on_each_pair's_order": {"agree": 6, "disagree": 0}, "mean_difference": 0.115, "mean_absolute_difference_as_percent_of_the_mean_size": 18.5, "mean_absolute_difference_in_changes_between_members_as_percent_of_their_mean_size": 36.6}, "CCSD(T) on a cluster against r²SCAN+rVV10": {"on_each_member's_sign": {"agree": 3, "disagree": 0}, "on_each_pair's_order": {"agree": 3, "disagree": 0}, "mean_difference": 0.127, "mean_absolute_difference_as_percent_of_the_mean_size": 11.8, "mean_absolute_difference_in_changes_between_members_as_percent_of_their_mean_size": 4.2}}}, {"quantity": "the largest rise on the whole way from the reactants to the products, any desorption included, in eV", "methods_and_checks": [{"for": ["Ge", "Si", "Ti"], "about": "Plane-wave PAW DFT on slabs in the DFT code, with no zero-point terms. A learned potential proposed the structures, r²SCAN+rVV10 converged them, and any other method is a single point on those. This sort of step missed our check against measurements. Against 4 measured apparent activation energies, of silanes with silica's OH and of water with Al–CH₃, with zero-point terms added, r²SCAN+rVV10 was off by 0.27 eV on average (31% of their mean size), and too low in 2. On the same structures the error was 0.26 eV (30%) in HSE06-D3(BJ), 0.28 eV (33%) in rev-vdW-DF2, 0.48 eV (56%) in RPBE. Of 5 differences over 0.3 eV between those cases, r²SCAN+rVV10 had the right sign in 3, and was off by 0.45 eV (55%) on average. One reference was measured in supercritical CO₂, and one is our slope through two measured rates. No barrier of a metal precursor, or on a nitride, was checked. As a rough test of energies, one molecule's ligand exchanges in r²SCAN+rVV10 released this share of a whole cycle's measured heat, which includes the film's condensation: 72% for Al₂O₃. RPBE has no dispersion term, so can put a state that dispersion binds, as it does a large adsorbed molecule, far too high. The methods' agreement is therefore also counted without it. A value “on a cluster” is a hybrid's on the slab, corrected to the named method on a cluster that is cut from it, and so isn't independent of that hybrid's."}, {"for": ["Hf"], "about": "Plane-wave PAW DFT on slabs in the DFT code, with no zero-point terms. A learned potential proposed the structures, r²SCAN+rVV10 converged them, and any other method is a single point on those. This sort of step missed our check against measurements. Against 4 measured apparent activation energies, of silanes with silica's OH and of water with Al–CH₃, with zero-point terms added, r²SCAN+rVV10 was off by 0.27 eV on average (31% of their mean size), and too low in 2. On the same structures the error was 0.26 eV (30%) in HSE06-D3(BJ), 0.28 eV (33%) in rev-vdW-DF2, 0.48 eV (56%) in RPBE. Of 5 differences over 0.3 eV between those cases, r²SCAN+rVV10 had the right sign in 3, and was off by 0.45 eV (55%) on average. One reference was measured in supercritical CO₂, and one is our slope through two measured rates. No barrier of a metal precursor, or on a nitride, was checked. As a rough test of energies, one molecule's ligand exchanges in r²SCAN+rVV10 released this share of a whole cycle's measured heat, which includes the film's condensation: 72% for Al₂O₃. RPBE has no dispersion term, so can put a state that dispersion binds, as it does a large adsorbed molecule, far too high. The methods' agreement is therefore also counted without it."}], "members": [{"member": "Ge", "note": "Its first exchange was kept to paired silanols, and so may be at another site than that exchange's own record has. It lies at whichever site of one amorphous patch its own search chose, so a difference from another member can be that of their sites.", "r²SCAN+rVV10": 1.44, "CCSD(T) on a cluster": 1.59, "HSE06-D3(BJ)": 1.58, "rev-vdW-DF2": 1.45, "RPBE": 1.56, "ωB97M-V": 1.53}, {"member": "Hf", "note": "Its first exchange was kept to paired silanols, and so may be at another site than that exchange's own record has. It lies at whichever site of one amorphous patch its own search chose, so a difference from another member can be that of their sites.", "r²SCAN+rVV10": 0.67, "HSE06-D3(BJ)": 0.77, "rev-vdW-DF2": 0.57, "RPBE": 0.88, "ωB97M-V": 0.65}, {"member": "Si", "note": "Its first exchange was kept to paired silanols, and so may be at another site than that exchange's own record has. It lies at whichever site of one amorphous patch its own search chose, so a difference from another member can be that of their sites.", "r²SCAN+rVV10": 1.3, "CCSD(T) on a cluster": 1.41, "HSE06-D3(BJ)": 1.42, "rev-vdW-DF2": 1.3, "RPBE": 1.45, "ωB97M-V": 1.35}, {"member": "Ti", "note": "Its first exchange was kept to paired silanols, and so may be at another site than that exchange's own record has. It lies at whichever site of one amorphous patch its own search chose, so a difference from another member can be that of their sites.", "r²SCAN+rVV10": 0.48, "CCSD(T) on a cluster": 0.6, "HSE06-D3(BJ)": 0.52, "rev-vdW-DF2": 0.45, "RPBE": 0.36, "ωB97M-V": 0.61}], "agreement": {"margin": 0.03, "all methods but CCSD(T) on a cluster and RPBE": {"on_each_member's_sign": {"agree": 4, "disagree": 0}, "on_each_pair's_order": {"agree": 6, "disagree": 0}}, "all methods": {"on_each_member's_sign": {"agree": 4, "disagree": 0}, "on_each_pair's_order": {"agree": 6, "disagree": 0}}, "HSE06-D3(BJ) against r²SCAN+rVV10": {"on_each_member's_sign": {"agree": 4, "disagree": 0}, "on_each_pair's_order": {"agree": 6, "disagree": 0}, "mean_difference": 0.1, "mean_absolute_difference_as_percent_of_the_mean_size": 10.3, "mean_absolute_difference_in_changes_between_members_as_percent_of_their_mean_size": 9.1}, "rev-vdW-DF2 against r²SCAN+rVV10": {"on_each_member's_sign": {"agree": 4, "disagree": 0}, "on_each_pair's_order": {"agree": 6, "disagree": 0}, "mean_difference": -0.03, "mean_absolute_difference_as_percent_of_the_mean_size": 3.6, "mean_absolute_difference_in_changes_between_members_as_percent_of_their_mean_size": 10.3}, "ωB97M-V against r²SCAN+rVV10": {"on_each_member's_sign": {"agree": 4, "disagree": 0}, "on_each_pair's_order": {"agree": 6, "disagree": 0}, "mean_difference": 0.0625, "mean_absolute_difference_as_percent_of_the_mean_size": 7.5, "mean_absolute_difference_in_changes_between_members_as_percent_of_their_mean_size": 14.0}, "RPBE against r²SCAN+rVV10": {"on_each_member's_sign": {"agree": 4, "disagree": 0}, "on_each_pair's_order": {"agree": 6, "disagree": 0}, "mean_difference": 0.09, "mean_absolute_difference_as_percent_of_the_mean_size": 15.4, "mean_absolute_difference_in_changes_between_members_as_percent_of_their_mean_size": 29.1}, "CCSD(T) on a cluster against r²SCAN+rVV10": {"on_each_member's_sign": {"agree": 3, "disagree": 0}, "on_each_pair's_order": {"agree": 3, "disagree": 0}, "mean_difference": 0.127, "mean_absolute_difference_as_percent_of_the_mean_size": 11.8, "mean_absolute_difference_in_changes_between_members_as_percent_of_their_mean_size": 4.2}}}, {"quantity": "the reaction energy, in eV", "methods_and_checks": [{"for": ["Ge", "Si", "Ti"], "about": "Plane-wave PAW DFT on slabs in the DFT code, with no zero-point terms. A learned potential proposed the structures, r²SCAN+rVV10 converged them, and any other method is a single point on those. This sort of step missed our check against measurements. Against 4 measured apparent activation energies, of silanes with silica's OH and of water with Al–CH₃, with zero-point terms added, r²SCAN+rVV10 was off by 0.27 eV on average (31% of their mean size), and too low in 2. On the same structures the error was 0.26 eV (30%) in HSE06-D3(BJ), 0.28 eV (33%) in rev-vdW-DF2, 0.48 eV (56%) in RPBE. Of 5 differences over 0.3 eV between those cases, r²SCAN+rVV10 had the right sign in 3, and was off by 0.45 eV (55%) on average. One reference was measured in supercritical CO₂, and one is our slope through two measured rates. No barrier of a metal precursor, or on a nitride, was checked. As a rough test of energies, one molecule's ligand exchanges in r²SCAN+rVV10 released this share of a whole cycle's measured heat, which includes the film's condensation: 72% for Al₂O₃. RPBE has no dispersion term, so can put a state that dispersion binds, as it does a large adsorbed molecule, far too high. The methods' agreement is therefore also counted without it. A value “on a cluster” is a hybrid's on the slab, corrected to the named method on a cluster that is cut from it, and so isn't independent of that hybrid's."}, {"for": ["Hf"], "about": "Plane-wave PAW DFT on slabs in the DFT code, with no zero-point terms. A learned potential proposed the structures, r²SCAN+rVV10 converged them, and any other method is a single point on those. This sort of step missed our check against measurements. Against 4 measured apparent activation energies, of silanes with silica's OH and of water with Al–CH₃, with zero-point terms added, r²SCAN+rVV10 was off by 0.27 eV on average (31% of their mean size), and too low in 2. On the same structures the error was 0.26 eV (30%) in HSE06-D3(BJ), 0.28 eV (33%) in rev-vdW-DF2, 0.48 eV (56%) in RPBE. Of 5 differences over 0.3 eV between those cases, r²SCAN+rVV10 had the right sign in 3, and was off by 0.45 eV (55%) on average. One reference was measured in supercritical CO₂, and one is our slope through two measured rates. No barrier of a metal precursor, or on a nitride, was checked. As a rough test of energies, one molecule's ligand exchanges in r²SCAN+rVV10 released this share of a whole cycle's measured heat, which includes the film's condensation: 72% for Al₂O₃. RPBE has no dispersion term, so can put a state that dispersion binds, as it does a large adsorbed molecule, far too high. The methods' agreement is therefore also counted without it."}], "members": [{"member": "Ge", "note": "Its first exchange was kept to paired silanols, and so may be at another site than that exchange's own record has. It lies at whichever site of one amorphous patch its own search chose, so a difference from another member can be that of their sites.", "r²SCAN+rVV10": 1.08, "CCSD(T) on a cluster": 0.99, "HSE06-D3(BJ)": 1.27, "rev-vdW-DF2": 1.07, "RPBE": 0.8, "ωB97M-V": 1.03}, {"member": "Hf", "note": "Its first exchange was kept to paired silanols, and so may be at another site than that exchange's own record has. It lies at whichever site of one amorphous patch its own search chose, so a difference from another member can be that of their sites.", "r²SCAN+rVV10": 0.6, "HSE06-D3(BJ)": 0.64, "rev-vdW-DF2": 0.44, "RPBE": 0.07, "ωB97M-V": 0.57}, {"member": "Si", "note": "Its first exchange was kept to paired silanols, and so may be at another site than that exchange's own record has. It lies at whichever site of one amorphous patch its own search chose, so a difference from another member can be that of their sites.", "r²SCAN+rVV10": 0.39, "CCSD(T) on a cluster": 0.29, "HSE06-D3(BJ)": 0.58, "rev-vdW-DF2": 0.38, "RPBE": 0.14, "ωB97M-V": 0.33}, {"member": "Ti", "note": "Its first exchange was kept to paired silanols, and so may be at another site than that exchange's own record has. It lies at whichever site of one amorphous patch its own search chose, so a difference from another member can be that of their sites.", "r²SCAN+rVV10": 0.44, "CCSD(T) on a cluster": 0.39, "HSE06-D3(BJ)": 0.53, "rev-vdW-DF2": 0.31, "RPBE": -0.25, "ωB97M-V": 0.36}], "agreement": {"margin": 0.03, "all methods but CCSD(T) on a cluster and RPBE": {"on_each_member's_sign": {"agree": 4, "disagree": 0}, "on_each_pair's_order": {"agree": 5, "disagree": 1}}, "all methods": {"on_each_member's_sign": {"agree": 3, "disagree": 1}, "on_each_pair's_order": {"agree": 4, "disagree": 2}}, "HSE06-D3(BJ) against r²SCAN+rVV10": {"on_each_member's_sign": {"agree": 4, "disagree": 0}, "on_each_pair's_order": {"agree": 5, "disagree": 1}, "mean_difference": 0.128, "mean_absolute_difference_as_percent_of_the_mean_size": 20.3, "mean_absolute_difference_in_changes_between_members_as_percent_of_their_mean_size": 24.7}, "rev-vdW-DF2 against r²SCAN+rVV10": {"on_each_member's_sign": {"agree": 4, "disagree": 0}, "on_each_pair's_order": {"agree": 5, "disagree": 1}, "mean_difference": -0.0775, "mean_absolute_difference_as_percent_of_the_mean_size": 12.4, "mean_absolute_difference_in_changes_between_members_as_percent_of_their_mean_size": 25.6}, "ωB97M-V against r²SCAN+rVV10": {"on_each_member's_sign": {"agree": 4, "disagree": 0}, "on_each_pair's_order": {"agree": 5, "disagree": 0, "too_close_to_tell": 1}, "mean_difference": -0.055, "mean_absolute_difference_as_percent_of_the_mean_size": 8.8, "mean_absolute_difference_in_changes_between_members_as_percent_of_their_mean_size": 7.2}, "RPBE against r²SCAN+rVV10": {"on_each_member's_sign": {"agree": 3, "disagree": 1}, "on_each_pair's_order": {"agree": 4, "disagree": 2}, "mean_difference": -0.438, "mean_absolute_difference_as_percent_of_the_mean_size": 69.7, "mean_absolute_difference_in_changes_between_members_as_percent_of_their_mean_size": 70.4}, "CCSD(T) on a cluster against r²SCAN+rVV10": {"on_each_member's_sign": {"agree": 3, "disagree": 0}, "on_each_pair's_order": {"agree": 3, "disagree": 0}, "mean_difference": -0.08, "mean_absolute_difference_as_percent_of_the_mean_size": 12.6, "mean_absolute_difference_in_changes_between_members_as_percent_of_their_mean_size": 7.2}}}]}